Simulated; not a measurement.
{"formula": "CaCdGe", "space_group": "P-62m", "property": "band gap", "method": {"name": "HSE06, without phonons or spin–orbit coupling", "program": "dft", "known_error": "In our tests HSE06 closed several narrow gaps, of up to 0.3 eV, and an optical one of 0.75 eV. A zero can also be false where the real crystal has a lower symmetry."}, "values": {"band_gap_eV": 0.0}, "structure": {"cell": {"a": 7.305, "c": 4.472}, "sites": [["Ca", "3f", 0.4189, 0, 0], ["Cd", "3g", 0.7454, 0, 0.5], ["Ge", "1a", 0, 0, 0], ["Ge", "2d", "1/3", "2/3", 0.5]], "relaxed_in": "r²SCAN", "starting_structure": "a calculated one from the Materials Project"}, "ground_state": {"method": "r²SCAN", "program": "dft", "energy_above_hull_meV_per_atom": 0, "band_gap_eV": 0.0, "magnetic_order": "none"}, "notes_on_the_results": {"notes": ["The valence and conduction bands overlap, by at least 0.24 eV."]}, "run_times": {"this_property": ["HSE06 single point with band energies (9 atoms, 96 k-points, bands at 5 k-points): 44 s on 16 vCPUs (AMD EPYC)."]}}